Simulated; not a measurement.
{"formula": "KTaP2O6(P2O7)", "space_group": "P2_12_12_1", "property": "electric field gradients and quadrupole couplings", "method": {"name": "r²SCAN", "program": "dft", "known_error": "In our tests on 74 crystals, 83 quadrupole couplings of various elements lay typically 10% from the measured ones, and within 25% four times in five, though small ones can be far off."}, "notes": ["The gradients are for atoms at rest. Vzz is the tensor's principal value of largest size. A coupling is the size of eQVzz/h, for the isotope's tabulated quadrupole moment Q (Stone, IAEA, INDC(NDS)-0833, 2021). A site's number counts its element's sites in the structure's order.", "Spin–orbit coupling is left out, which can move the gradients at and beside Ta. In our tests it moved some heavy elements' by next to nothing, and Bi's in Bi₂Se₃ by over half.", "The remaining notes are on the crystal's structure and ground state.", "In a wide-gap oxide of Ti, V, Nb, Ta, Mo or W, the gap in r²SCAN is typically 0 to 15% below the measured edge of absorption, by our tests.", "With spin–orbit coupling a gap in r²SCAN is usually too narrow, so it needn't be nearer the real one than the gap without."], "caution": "The crystal's structure or ground state is in some doubt; see the notes after the results.", "structure": {"cell": {"a": 7.072, "b": 8.453, "c": 17.972}, "sites": [["K", "4a", 0.2402, 0.2006, 0.024], ["Ta", "4a", 0.2273, 0.7812, 0.7906], ["P", "4a", 0.0587, 0.7868, 0.073], ["P", "4a", 0.0803, 0.3921, 0.5729], ["P", "4a", 0.0992, 0.8418, 0.3207], ["P", "4a", 0.0984, 0.4005, 0.8344], ["O", "4a", 0.0083, 0.2688, 0.5119], ["O", "4a", 0.0052, 0.8328, 0.8542], ["O", "4a", 0.042, 0.557, 0.5543], ["O", "4a", 0.0523, 0.8414, 0.4], ["O", "4a", 0.0683, 0.3005, 0.2317], ["O", "4a", 0.0833, 0.8321, 0.7022], ["O", "4a", 0.0989, 0.399, 0.9158], ["O", "4a", 0.1168, 0.2394, 0.3828], ["O", "4a", 0.1346, 0.563, 0.7976], ["O", "4a", 0.15, 0.9361, 0.0919], ["O", "4a", 0.185, 0.9974, 0.2905], ["O", "4a", 0.1978, 0.6384, 0.0787], ["O", "4a", 0.2436, 0.7075, 0.2961]], "relaxed_in": "r²SCAN", "starting_structure": "a calculated one from the Materials Project"}, "values": {"sites": {"K": {"Vzz_1e21_V_per_m2": -1.51, "asymmetry": 0.31, "Vzz_axis": "at 28° to its shortest bond (to O)", "isotope": "39K", "quadrupole_coupling_size_MHz": 2.21, "highest_NQR_line_MHz": 1.12}, "Ta": {"Vzz_1e21_V_per_m2": -3.97, "asymmetry": 0.31, "isotope": "181Ta", "quadrupole_coupling_size_MHz": 305, "highest_NQR_line_MHz": 64.6}, "P1": {"Vzz_1e21_V_per_m2": -6.81, "asymmetry": 0.39}, "P2": {"Vzz_1e21_V_per_m2": -6.85, "asymmetry": 0.55}, "P3": {"Vzz_1e21_V_per_m2": -5.98, "asymmetry": 0.45}, "P4": {"Vzz_1e21_V_per_m2": -6.44, "asymmetry": 0.51}, "O1": {"Vzz_1e21_V_per_m2": 13.9, "asymmetry": 0.31, "isotope": "17O", "quadrupole_coupling_size_MHz": 8.57, "highest_NQR_line_MHz": 2.52}, "O2": {"Vzz_1e21_V_per_m2": 10.2, "asymmetry": 0.18, "isotope": "17O", "quadrupole_coupling_size_MHz": 6.31, "highest_NQR_line_MHz": 1.88}, "O3": {"Vzz_1e21_V_per_m2": 7.25, "asymmetry": 0.11, "isotope": "17O", "quadrupole_coupling_size_MHz": 4.49, "highest_NQR_line_MHz": 1.34}, "O4": {"Vzz_1e21_V_per_m2": 7.32, "asymmetry": 0.13, "isotope": "17O", "quadrupole_coupling_size_MHz": 4.53, "highest_NQR_line_MHz": 1.36}, "O5": {"Vzz_1e21_V_per_m2": 9.97, "asymmetry": 0.03, "isotope": "17O", "quadrupole_coupling_size_MHz": 6.17, "highest_NQR_line_MHz": 1.85}, "O6": {"Vzz_1e21_V_per_m2": 9.72, "asymmetry": 0.1, "isotope": "17O", "quadrupole_coupling_size_MHz": 6.02, "highest_NQR_line_MHz": 1.8}, "O7": {"Vzz_1e21_V_per_m2": 7.35, "asymmetry": 0.09, "isotope": "17O", "quadrupole_coupling_size_MHz": 4.55, "highest_NQR_line_MHz": 1.36}, "O8": {"Vzz_1e21_V_per_m2": 10.4, "asymmetry": 0.11, "isotope": "17O", "quadrupole_coupling_size_MHz": 6.46, "highest_NQR_line_MHz": 1.93}, "O9": {"Vzz_1e21_V_per_m2": 10.1, "asymmetry": 0.26, "isotope": "17O", "quadrupole_coupling_size_MHz": 6.27, "highest_NQR_line_MHz": 1.86}, "O10": {"Vzz_1e21_V_per_m2": 7.12, "asymmetry": 0.08, "isotope": "17O", "quadrupole_coupling_size_MHz": 4.41, "highest_NQR_line_MHz": 1.32}, "O11": {"Vzz_1e21_V_per_m2": 10.2, "asymmetry": 0.22, "isotope": "17O", "quadrupole_coupling_size_MHz": 6.29, "highest_NQR_line_MHz": 1.87}, "O12": {"Vzz_1e21_V_per_m2": 14.4, "asymmetry": 0.28, "isotope": "17O", "quadrupole_coupling_size_MHz": 8.93, "highest_NQR_line_MHz": 2.64}, "O13": {"Vzz_1e21_V_per_m2": 13.7, "asymmetry": 0.31, "isotope": "17O", "quadrupole_coupling_size_MHz": 8.47, "highest_NQR_line_MHz": 2.49}}}, "ground_state": {"method": "r²SCAN", "program": "dft", "energy_above_hull_meV_per_atom": 0, "magnetic_order": "none"}, "notes_on_the_results": {"notes": ["The remaining notes are on the crystal's structure and ground state.", "The ground state's band edges weren't searched for again with spin–orbit coupling, so its gap with that may be too wide."]}, "run_times": {"this_property": ["r²SCAN single point with electric field gradients (76 atoms, 48 k-points): 65 s on 16 vCPUs (AMD EPYC)."]}}